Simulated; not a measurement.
{"formula": "C6H14CuN2O6", "space_group": "P2_1", "property": "magnetic ground state among collinear orders", "method": {"name": "r²SCAN+rVV10", "program": "dft", "known_error": "On insulators without a U in our tests, it told rightly whether a magnet has a net moment or is an antiferromagnet in 124 of 135, missed measured ordered moments by 0.4 μB on average, and gave an order to 9 of 22 that really have none. Its competing phases and elements may have used one too. Put on one zero, their energies agreed within 0.13 meV per atom in nine of ten, but about one magnetic run in fifty ended in another state."}, "notes": ["The moments are spins alone, and a site's is that within a sphere whose radius is about 0.4 of its atom's shortest bond.", "A label such as N1 counts that element's sites, in the structure's order.", "r²SCAN binds monovalent Cu in oxides too weakly against divalent Cu and the metal, by about 0.1 eV for each Cu atom in our test against measurement. So it makes Cu₂O unstable against CuO and Cu, though the real one is stable.", "Without a U, the gap in r²SCAN+rVV10 of a compound with moments on an open d shell can be several times too narrow."], "caution": "Some of these results are doubtful; see the notes after them.", "values": {"magnetic_order": "antiferromagnetic", "kind_of_order_is_decided_in_this_method": true, "net_moment_μB_per_formula_unit": 0.0, "site_moments_μB": {"N1": [0.04, -0.04], "N2": [0.07, -0.07], "Cu": [0.65, -0.65], "O1": [0.05, -0.05], "O3": [0.03, -0.03]}, "list_of_orders": [{"order": "the ground state's order (spins opposed in none of the Cu–Cu pairs at 5.11 Å, all at 5.16 Å and all at 9.21 Å)", "energy_meV_per_magnetic_atom": -0.5}, {"order": "spins opposed in none of the Cu–Cu pairs at 5.11 Å, all at 5.16 Å and none at 9.21 Å", "energy_meV_per_magnetic_atom": -0.5}, {"order": "spins opposed in none of the Cu–Cu pairs at 5.11 Å, half at 5.16 Å and half at 9.21 Å", "energy_meV_per_magnetic_atom": -0.3}, {"order": "spins opposed in none of the Cu–Cu pairs at 5.11 Å, none at 5.16 Å and all at 9.21 Å", "energy_meV_per_magnetic_atom": 0.0}, {"order": "parallel spins", "energy_meV_per_magnetic_atom": 0}, {"order": "spins opposed in all of the Cu–Cu pairs at 5.11 Å, all at 5.16 Å and all at 9.21 Å", "energy_meV_per_magnetic_atom": 0.0}]}, "structure": {"cell": {"a": 5.107, "b": 8.455, "c": 11.144, "beta": 101.3}, "sites": [["N", "2a", 0.1084, 0, 0.2608], ["N", "2a", 0.2813, 0.2877, 0.3178], ["H", "2a", -0.0194, 0.6917, 0.1729], ["H", "2a", 0.0484, 0.4617, 0.8041], ["H", "2a", 0.0771, 0.9905, 0.7971], ["H", "2a", 0.1001, 0.1362, 0.6856], ["H", "2a", 0.1794, 0.9038, 0.313], ["H", "2a", 0.2758, 0.7489, 0.9065], ["H", "2a", 0.0966, 0.7989, 0.9995], ["H", "2a", 0.2455, 0.0712, 0.1015], ["H", "2a", 0.2516, 0.5211, 0.0012], ["H", "2a", 0.4007, 0.3629, 0.9843], ["H", "2a", 0.3657, 0.7096, 0.4425], ["H", "2a", 0.4171, 0.5624, 0.224], ["H", "2a", 0.4252, 0.9347, 0.5777], ["H", "2a", 0.4865, 0.9736, 0.2117], ["Cu", "2a", 0.0065, 0.1707, 0.3678], ["C", "2a", 0.0094, 0.6007, 0.2435], ["C", "2a", 0.1987, 0.4478, 0.4817], ["C", "2a", 0.3047, 0.5801, 0.2969], ["C", "2a", 0.3217, 0.0581, 0.1999], ["C", "2a", 0.3609, 0.433, 0.3816], ["C", "2a", 0.4291, 0.2165, 0.2507], ["O", "2a", 0.0164, 0.3498, 0.4876], ["O", "2a", 0.2241, 0.4095, 0.9786], ["O", "2a", 0.2497, 0.5672, 0.5512], ["O", "2a", 0.261, 0.7431, 0.994], ["O", "2a", 0.3528, 0.7683, 0.7712], ["O", "2a", 0.4151, 0.7178, 0.3625]], "relaxed_in": "r²SCAN+rVV10", "starting_structure": "a measured one from the Crystallography Open Database"}, "ground_state": {"method": "r²SCAN+rVV10", "program": "dft", "energy_above_hull_meV_per_atom": 139}, "notes_on_the_results": {"notes": ["By their coarse meshes of k-points, the list's energies can be several meV off.", "The lowest orders that were compared lie within 1 meV per magnetic atom of each other, so in this method the crystal would order only below about 10 K, if at all, unless other pairs of spins couple more strongly.", "Its volume ends 8% smaller than in the measured structure from which it began. The calculation leaves out thermal and zero-point expansion.", "Spins are parallel out to 5.11 Å, and opposed in all of the Cu–Cu pairs at 5.16 Å and in all at 6.79 Å. The spins form alternating (010) layers, 4.2 Å apart.", "This is the lowest state found from 11 collinear starts. The list's distances and energies, per Cu, are from rougher runs with fewer k-points, on the structure relaxed from parallel spins. With the two compared states relaxed and with the full k-points, this state lies 0.5 meV per Cu below parallel spins. The list leaves out further states, from 0.0 up."]}}